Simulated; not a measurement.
{"formula": "Tl2TiO3", "space_group": "Pnma", "property": "Bader charges", "method": {"name": "r²SCAN, with Bader's analysis of the density", "program": "our DFT code", "known_error": "In our tests on over 100 crystals, our DFT code's and VASP's mean charges of an element differed by 0.01 e in the median, and by about 0.3 e at most, in perchlorates, where our DFT code's match a calculation with all the electrons."}, "notes": ["Sites are numbered by element in the order of the structure's list, and are given only where an element's atoms differ by 0.05 e or more.", "A Bader charge is not an oxidation state: in a salt it's usually smaller, and in an alloy it also counts how the atoms share the space.", "Our own script averages the atoms' charges, and gives any maximum of the density on a bond between two like atoms of a non-metal or metalloid to those atoms.", "The values leave out spin–orbit coupling.", "The remaining notes are on the crystal's structure and ground state.", "The gap in r²SCAN is typically 20 to 30% too narrow, by our tests.", "With spin–orbit coupling a gap in r²SCAN is usually too narrow, so it needn't be nearer the real one than the gap without."], "structure": {"cell": {"a": 12.559, "b": 3.793, "c": 9.744}, "sites": [["Tl", "4c", 0.1019, 0.25, 0.1393], ["Tl", "4c", 0.1538, 0.25, 0.7628], ["Ti", "4c", 0.4037, 0.25, 0.9645], ["O", "4c", 0.0546, 0.25, 0.4617], ["O", "4c", 0.3036, 0.25, 0.0937], ["O", "4c", 0.3448, 0.25, 0.7938]], "relaxed_in": "r²SCAN", "starting_structure": "a calculated one from the Materials Project"}, "values": {"mean_charges_e": {"Tl": 0.69, "Ti": 2.26, "O": -1.21}, "charges_of_unlike_sites_e": {"O1": -1.28, "O2": -1.17, "O3": -1.19}, "mean_basin_volumes_Å3": {"Tl": 31.1, "Ti": 7.8, "O": 15.3}}, "ground_state": {"method": "r²SCAN", "program": "our DFT code", "energy_above_hull_meV_per_atom": 0, "magnetic_order": "none"}, "run_times": {"this_property": ["Our DFT code, r²SCAN single point with Bader charges (24 atoms, 84 k-points): 14 s on 16 vCPUs (AMD EPYC)."]}}